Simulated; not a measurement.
{"film": "IrSi", "face": "IrSi(011)", "precursor": "IrF6", "co_reactants": ["SiCl4", "H2"], "about": "A calculated cycle of thermal atomic layer deposition (ALD), in growth on one face of the film itself, so it says nothing of nucleation on another material. Its values are calculated, and use a measurement only where they say so. The precursor and the process may never have been tried, and volatility wasn't calculated. * marks an adsorbed species, (g) a gas and (s) a solid. Formulas show which atoms are joined, and no multiple bonds.", "caveat": "In rev-vdW-DF2's tests of this slab with Cl, CO and an adatom, a finer k-mesh than the energies' moved an energy of adsorption by up to 0.03 eV (1.6%), and more held layers by 0.07 eV (4.1%), where the percentages are of those energies' mean size.", "series": ["Thermal ALD on IrSi(011) with SiCl4 and then H2, in which the metal's precursor changes", "Thermal ALD on IrSi(011) from IrF6, in which the co-reactant changes", "Thermal ALD from IrF6 and SiCl4 and then H2, in which the film or its face changes"], "conditions": "IrF6 at 10 Pa for 2 s, then SiCl4 at 100 Pa for 10 s, then H2 at 100 Pa for 10 s, each followed by 5 s in vacuum.", "method": {"slab": "The slab was cut from the crystal at rev-vdW-DF2's lattice (a = 5.556, b = 3.295, c = 6.265 Å), and is 7.4 Å thick, with its lowest 50% of atoms held and Si outermost. In rev-vdW-DF2 it had the lowest surface energy, by only 1 to 3%, of 38 endings of 9 low-index faces that aren't polar, each in its smallest cell, at chemical potentials midway between those of the film's equilibria with its two neighbouring solids.", "dft": "Plane-wave PAW DFT in our DFT code. Each adsorbed fragment and each step was calculated alone on a slab about 11 to 14 Å wide. Learned potentials proposed poses and paths, and rev-vdW-DF2 gave the structures and the adsorbates' harmonic vibrations. r²SCAN+rVV10, optB88-vdW and RPBE are single points on those. optB88-vdW is close kin to rev-vdW-DF2, so their agreement shows little. RPBE has no dispersion, and can leave a molecule unbound on those structures, which acts as a false barrier to its landing, so its kinetics means little for bulky precursors.", "network": "The steps were listed by rule: the loss of each ligand, the scissions of small fragments, chosen transfers of H and of ligands, and the ways to volatile products. A step outside that list may be faster. A metal complex or silane that any of our cycles doses is taken only in the pose in which it lands, even where a step makes it on the face. Some have a form that is lower by 0.2 to about 2 eV, so such a step can be far too slow.", "rates": "Harmonic transition-state theory, on the adsorbates' own modes less a saddle's lowest, with those under 50 cm⁻¹ raised to that, and ideal gases with their full entropy. There's no tunnelling, and equivalent paths count once. Diffusion and a molecule's landing in its adsorbed state are assumed to have no barrier. An atom joins or leaves a solid, with no barrier, as a bare adatom. On a flat face a lone one usually lies well above the solid, so the last ligand may leave more easily at a real step or island. A metal atom can also do so with one of the face's O, as at a kink, and in a further run with one halogen. Either can give etching, which may or may not be real. Where DFT's layers of a compound film's own elements, or of Al or Zn, gather into islands, atoms also pass straight between those and the solids, which can speed etching as well as growth, though a step's values are a lone adatom's. Other atoms first have to leave theirs.", "simulation": "Our own mean-field rate equations, with 15 sites a nm² and nothing fitted to measurements, ran from the clean face for up to 100 cycles. Residues can go on building up for thousands, so even a growth that isn't marked as still changing may later fall, or stop. By-products never return, one with a metal, Si or B but no C or H leaves no faster than its vapour pressure in that functional allows (where it isn't also a reactant, and the calculated solids and 100 Pa of O2 can make it up; RPBE's is often many powers of ten above the others', and can give false etching), and the face keeps its structure. In a cycle, residues stay on top and block the face, and a solid that their chemical potentials favour is only noted. The precursor was also run by itself, on the steps that all its cycles on this face share, and once more with its metal's carbides, nitrides, oxides and phosphides free to grow and one atomic layer of the film within reach. Any carbon of its own can also become graphite, with no barrier, in a third such run, and in no other. In those three its own O, and its N except on a nitride, are crowded as its other fragments are. No other solid has a surface of its own, so the model can miss the growth of an oxide that ends a real window. The cycles ended sooner only where they repeated exactly, or were very slow to integrate. Any others are marked as still changing if their deposit varied by over 5% plus 0.005 atoms a nm² in the last 30, unless they swing. A swing's mean can depend on the time steps. The metal and each calculated compound of the film's two elements can grow, with no barrier to nucleation or to mixing, though a bare metal atom reaches a compound only through its pure solid, and one atomic layer of the earlier film can react in each cycle, or in the whole of a reactant's run by itself. Many windows rest on that depth. Si or B that nothing takes up stays adsorbed, so its dose limits itself by assumption. Bare foreign adatoms that are under 1e-20 a site name no solid, unless the face also holds islands of them, or bare carbon chains. A gas whose solids weren't calculated is assumed to have another halide's vapour pressure: IrCl3 takes IrI3's. In rev-vdW-DF2 at 300 °C, 37 pairs of one metal's like chlorides, bromides and iodides, of which at least one was under 100 Pa, differed by a mean 0.8 powers of ten (6% of the free energy of vaporisation), and Mo's and Rh's fluorides by up to 4.", "crowding": "A fragment's binding weakens as in DFT's layers of it, or of one with the same two or more atoms other than H, and steeply beyond the densest, which a small cell can make too sharp for a large ligand. Any other, and NH3, is raised by the layer's spreading pressure times its van der Waals footprint, and if it's volatile by at most its binding. Any attraction in DFT's layers is left out, unless single atoms gather into islands. A gas with a calculated vapour pressure counts as volatile above 1e-4 Pa, a sharp switch that can itself start or stop the growth. Only this cycle's own layers lend their curves, so another cycle on this face may crowd the same fragment differently. A molecule that may lie on top of the layer takes almost no room, so one that evaporates slowly can pile up past a layer. A metal complex's saddle is raised as its reactants are, and any other by the mean of its two sides. There are no hydrogen bonds between unlike species, so NH3 and H2O are hindered too much. In 5678 of our rev-vdW-DF2 calculations of a fragment or a saddle in a layer of another, made after this rule was chosen, the mean rise was 0.52 eV, and 0.80 eV by this rule, whose mean error was 0.50 eV (77% of the rises' mean size). 40% of those layers were of O, CO, Cl or F, and 75% on pure metals. A full layer can jam, since a step's products need their whole size in it, which can give a false lack of growth. Growth can be very sensitive to those sizes: making one residue 7% smaller cut one cycle's a hundredfold, and giving fragments that differ only in H their own sizes, in place of one, moved some onsets by over 200 K, in several functionals alike. The model also assumes that H crowds only H, that bare metal atoms crowd only each other, that a co-reactant's own O, N, halogen, Si, B, Al or Zn species crowd only each other (but for O beside a halide or oxide precursor), and that all the rest crowd each other. In DFT's layers those groups do crowd each other. The assumption stands in for a real layer's defects and for reactions on top of it, so the groups' amounts can add up to more than a real face holds. One further run has a single group."}, "checks_against_measurements": ["This model missed our pass mark against published processes (70% of each outcome right, and temperatures within 50 K, better than guessing their median and 75% in order). So did an earlier version, whose cases guided its changes. It ran at its own doses, on flat faces, and is fitted to no case, but wasn't built blind to any. Growth counted, self-limited or not, at any temperature that the paper tried, unless one foreign solid stayed favoured. The figures are rev-vdW-DF2's. Its new cases are too few for a pass. Of 6 processes that grew the metal, it grew it in 3, but all of those are just old cases with one more dose. In 6 that grew an oxide or a nitride, it grew no metal, but nothing else either. For 7 precursors, its temperatures of decomposition were a mean 219 K from the published ones (42% of the absolute temperature; +162 K with its sign), or 120 K (23%; +40 K) if their carbon can become graphite, against 85 K for guessing their median. Many of the published ones are only upper bounds, and one is disputed. On the old cases, which are no test of the changes, it grew the metal in 19 of the 24 that did (RPBE in 4, and rev-vdW-DF2 in 2 if every adsorbate crowds every other), and wrongly in 3 of the 11 that didn't. It was off by 78 K (16%; +58 K) in 18 lowest reported temperatures of growth, against 47 K for guessing, and by 267 K (50%; +255 K) in 8 of decomposition, or 126 K (24%; +37 K) with graphite, against 86 K. Temperatures outside 50 to 650 °C count as those ends, and without graphite 9 of the 15 precursors didn't decompose below 650 °C. Most of the processes that grew the metal burn the ligands of Ru, Rh or Ir, and none confirms the model's growth from a chloride, or of a silicide or an aluminide.", "Against the tabulated enthalpies of 26 whole reactions of 12 precursors (halides, carbonyls and RuO₄), for each molecule of precursor, the mean absolute error was 1.57 eV (47% of the mean size) in rev-vdW-DF2, 1.59 (47%) in r²SCAN+rVV10, 1.94 (57%) in optB88-vdW and 1.76 (52%) in RPBE. Every one was too far uphill in every method, so the methods' spread doesn't show this error. VASP repeated three of them in all but RPBE, and was a further 0.05 to 0.36 eV uphill (2% to 13% of the error). In rev-vdW-DF2, 93 differences between them of over 0.3 eV (5.1 on average) were 15% off, and 95% had the right sign. So rev-vdW-DF2 missed our pass mark (0.5 eV and 15%). For 3 that burn two precursors' ligands, the mean absolute error was 5.53 eV (8.9% of the mean size) in rev-vdW-DF2, 4.46 (7.1%) in r²SCAN+rVV10, 5.67 (9.1%) in optB88-vdW and 4.88 (7.8%) in RPBE. So rev-vdW-DF2 missed our pass mark (the same).", "Against 15 barriers of small molecules on Ru, Rh, Ir and NiAl, derived from measurements (three are those of functionals that match molecular beams, one of them RPBE), the mean absolute error was 0.41 eV (46% of the mean size) in rev-vdW-DF2, 0.50 (55%) in r²SCAN+rVV10, 0.35 (39%) in optB88-vdW and 0.16 (18%) in RPBE. On average rev-vdW-DF2 put the 7 from the gas 0.56 eV (77%) too low, the 5 splittings on the surface 0.29 eV (31%) too low and the 3 recombinations 0.28 eV (22%) too high. In rev-vdW-DF2, 29 differences between them of over 0.2 eV (0.87 on average) were 58% off, and 86% had the right sign. So rev-vdW-DF2 missed our pass mark (0.2 eV and 25%, with differences under 50% off and 85% right in sign). RPBE met it. Trends between faces are barely tested. No measured case had a halogen, a precursor or a large ligand, or was on Mo or a silicide.", "Against 9 binding energies of H, O and small molecules on Ru, Rh and Ir, derived from measurements, the mean absolute error was 0.33 eV (29% of the mean size) in rev-vdW-DF2, 0.49 (43%) in r²SCAN+rVV10, 0.33 (29%) in optB88-vdW and 0.29 (25%) in RPBE. In rev-vdW-DF2, all of them were too strong. RPBE's error is mostly that of NH₃ and two alkanes, which it binds too weakly or not at all. In rev-vdW-DF2, 7 differences between them of over 0.2 eV (0.61 on average) were 25% off, and 100% had the right sign. So rev-vdW-DF2 missed our pass mark (0.2 eV and 25%, with differences under 50% off and 85% right in sign). Trends between faces are barely tested. No measured case had a halogen, a precursor or a large ligand, or was on Mo or a compound."], "this_network": {"fragments": 49, "steps": {"with a saddle": 50, "with no saddle on their lowest proposed path": 10, "with an estimated top": 7, "dropped, since a fragment of theirs falls apart by itself": 2, "left out for want of a value": 1}, "layers": 9, "left_out": ["IrF6* + H* → IrF5* + HF*"]}, "how_steps_are_given": "Each functional's list is the reaction energy and the barrier (electronic, in eV), and log10 of the rate constant per second at 200, 300 and 400 °C. All are for the bare face, and count from reactants that lie apart, so crowding changes them. A rate is the constant times each reactant's coverage, and a landing's is for one site at its dose's pressure. The bonds and the prefactor are rev-vdW-DF2's, and the prefactor goes with the electronic barrier at 300 °C. The lists of fastest steps rank only scissions, chosen transfers and desorption, and not additions or most other reverse steps, which may be faster.", "cycle": {"simulation": "rev-vdW-DF2's at 300 °C", "outcome": "self-limited growth, off the film's composition", "its last cycle's balance for each Ir atom, to two figures, without traces but with side reactions, which an endless supply of gas can make huge": "1.1 IrF6(g) + 0.24 SiCl4(g) + 3.1 H2(g) → Ir(s) + 0.068 IrF4(g) + 0.24 SiF4(g) + 0.96 HCl(g) + 5.2 HF(g)", "route": "One closed route along that cycle's net flows, for one unit of Ir. Others run beside it, so its net reaction needn't be the balance. On balance this route takes up no SiCl4.", "net": {"reaction": "IrF6(g) + 3 H2(g) → Ir(s) + 6 HF(g)", "electronic energy, and free energy at 200, 300 and 400 °C with each gas at 1 bar, in eV": {"rev-vdW-DF2": [-5.99, -7.2, -7.52, -7.85], "r²SCAN+rVV10": [-5.9, -7.11, -7.44, -7.76], "optB88-vdW": [-5.59, -6.8, -7.13, -7.45], "RPBE": [-5.96, -7.17, -7.5, -7.82]}, "agreement": "The functionals agree on the sign at 300 °C, where they differ by up to 0.39 eV, or 5% of its mean size.", "by_other_methods": {"about": "Enthalpy at 298 K, partly from measurement. The gases and the solid's free atoms are in each method, in Gaussians, with rev-vdW-DF2's vibrations. The atoms condense by their elements' measured enthalpies of sublimation (CRC Handbook, 2000), and a compound forms from its elements in rev-vdW-DF2. It has no spin–orbit coupling, whose lowering of a heavy atom would put deposition further downhill. No rate or simulation uses it. Against the tabulated enthalpies of 12 reductions of gaseous halides and oxides by H₂, the mean absolute error was 0.46 eV (20% of the mean size) in ωB97M-V, 0.55 (23%) in ωB97M(2) and 0.35 (15%) in CCSD(T). So ωB97M-V missed our pass mark (0.5 eV and 15%). On the 26 reactions by which the slabs' methods were checked, the mean absolute error was 0.72 eV (21% of the mean size) in ωB97M-V, 0.85 (25%) in ωB97M(2) and 0.32 (9.4%) in CCSD(T). On the 3 that burn ligands, the mean absolute error was 1.68 eV (2.7% of the mean size) in ωB97M-V, 1.68 (2.7%) in ωB97M(2) and 0.32 (2.1%) in CCSD(T) (on the 1 that gave a value). No scored case had Rh or Ir.", "enthalpy_at_25_°C_eV": {"CCSD(T)": -7.9, "ωB97M-V": -7.48, "ωB97M(2)": -7.06}}}, "doses": [{"dose": "IrF6", "sum": "IrF6(g) → Ir(s) + 6 F*", "steps": [{"step": "IrF6(g) → IrF6*", "rev-vdW-DF2": [-4.36, 0.0, 3.7, 3.6, 3.6], "r²SCAN+rVV10": [-4.87, 0.0, 3.7, 3.6, 3.6], "optB88-vdW": [-4.59, 0.0, 3.7, 3.6, 3.6], "RPBE": [-3.42, 0.0, 3.7, 3.6, 3.6]}, {"step": "IrF6* → IrF5* + F*", "rev-vdW-DF2": [-2.66, 0.15, 11.0, 11.2, 11.4], "r²SCAN+rVV10": [-2.9, 0.21, 10.3, 10.7, 10.9], "optB88-vdW": [-2.6, 0.15, 10.9, 11.2, 11.4], "RPBE": [-2.27, 0.3, 9.3, 9.8, 10.2], "bonds_at_the_saddle": "Ir–F 2.05 Å", "log10_prefactor": 12.5}, {"step": "IrF5* → IrF4* + F*", "rev-vdW-DF2": [-1.96, 0.19, 11.0, 11.4, 11.6], "r²SCAN+rVV10": [-2.11, 0.17, 11.2, 11.6, 11.8], "optB88-vdW": [-1.98, 0.17, 11.3, 11.6, 11.8], "RPBE": [-1.95, 0.13, 11.7, 12.0, 12.1], "bonds_at_the_saddle": "Ir–F 2.60 Å", "log10_prefactor": 13.1}, {"step": "IrF4* → IrF3* + F*", "note": "Its lowest proposed path had no saddle. Any further barrier is the height of a pose on that path over the lowest one.", "rev-vdW-DF2": [-1.47, 0.0, 13.0, 13.1, 13.1], "r²SCAN+rVV10": [-1.49, 0.0, 13.0, 13.1, 13.1], "optB88-vdW": [-1.32, 0.0, 13.0, 13.1, 13.1], "RPBE": [-1.79, 0.0, 13.0, 13.1, 13.1], "log10_prefactor": 13.1}, {"step": "IrF3* → IrF2* + F*", "note": "In DFT further bonds parted beyond its top.", "rev-vdW-DF2": [-0.98, 0.13, 12.0, 12.2, 12.3], "r²SCAN+rVV10": [-0.96, 0.2, 11.1, 11.5, 11.8], "optB88-vdW": [-0.93, 0.12, 12.0, 12.2, 12.4], "RPBE": [-1.18, 0.1, 12.2, 12.4, 12.5], "bonds_at_the_saddle": "Ir–F 2.24 Å", "log10_prefactor": 13.3}, {"step": "IrF2* → IrF* + F*", "note": "Its lowest proposed path had no saddle. Any further barrier is the height of a pose on that path over the lowest one.", "rev-vdW-DF2": [-2.05, 0.0, 13.0, 13.1, 13.1], "r²SCAN+rVV10": [-1.99, 0.0, 13.0, 13.1, 13.1], "optB88-vdW": [-2.15, 0.0, 13.0, 13.1, 13.1], "RPBE": [-1.81, 0.0, 13.0, 13.1, 13.1], "log10_prefactor": 13.1}, {"step": "IrF* → Ir* + F*", "rev-vdW-DF2": [-1.06, 6.4, 7.3, 8.0], "r²SCAN+rVV10": [-1.17, 0.41, 7.6, 8.4, 8.9], "optB88-vdW": [-1.05, 0.51, 6.5, 7.5, 8.1], "RPBE": [-0.99, 0.46, 7.0, 7.9, 8.5], "bonds_at_the_saddle": "Ir–F 2.67 Å", "log10_prefactor": 12.0}, {"step": "Ir* → Ir(s)", "reaction_energy_eV": {"rev-vdW-DF2": -1.2, "r²SCAN+rVV10": -1.33, "optB88-vdW": -1.1, "RPBE": -1.08}}]}, {"dose": "H2", "sum": "3 H2(g) + 6 F* → 6 HF(g)", "steps": [{"step": "H2(g) → H2*", "times": "3", "rev-vdW-DF2": [-0.06, 0.0, 5.8, 5.7, 5.7], "r²SCAN+rVV10": [-0.07, 0.0, 5.8, 5.7, 5.7], "optB88-vdW": [-0.07, 0.0, 5.8, 5.7, 5.7], "RPBE": [0.02, 0.02, 5.8, 5.7, 5.7]}, {"step": "H2* → 2 H*", "times": "3", "rev-vdW-DF2": [-0.66, 0.42, 6.4, 7.2, 7.7], "r²SCAN+rVV10": [-0.99, 0.4, 6.6, 7.3, 7.8], "optB88-vdW": [-0.51, 0.43, 6.4, 7.1, 7.7], "RPBE": [-0.48, 0.53, 5.3, 6.2, 6.9], "bonds_at_the_saddle": "H–H 0.79 Å", "log10_prefactor": 10.9}, {"step": "F* + H* → HF*", "times": "6", "rev-vdW-DF2": [1.66, 1.82, -6.1, -2.8, -0.4], "r²SCAN+rVV10": [1.96, 2.06, -8.6, -4.9, -2.2], "optB88-vdW": [1.64, 1.86, -6.6, -3.1, -0.7], "RPBE": [1.52, 1.81, -6.0, -2.7, -0.4], "bonds_at_the_saddle": "F–H 1.08 Å", "log10_prefactor": 13.2}, {"step": "HF* → HF(g)", "times": "6", "rev-vdW-DF2": [0.32, 0.32, 10.9, 11.3, 11.7], "r²SCAN+rVV10": [0.39, 0.39, 10.2, 10.7, 11.2], "optB88-vdW": [0.33, 0.33, 10.8, 11.2, 11.6], "RPBE": [0.13, 0.13, 13.0, 13.1, 13.1], "log10_prefactor": 14.2}]}]}, "competing_reactions": {"fastest_steps_of_each_reactant_and_ligand": {"IrF6*": [{"step": "IrF6* → IrF5* + F*", "values": "as above"}, {"step": "IrF6* + SiCl3* → IrF5* + SiCl3F*", "note": "Its top isn't a converged saddle, but is held where a learned potential's was. In DFT further bonds parted beyond its top.", "rev-vdW-DF2": [-1.17, 0.21, 9.6, 10.0, 10.3], "r²SCAN+rVV10": [-1.23, 0.22, 9.5, 9.9, 10.2], "optB88-vdW": [-1.23, 0.14, 10.4, 10.7, 10.8], "RPBE": [-1.12, 0.59, 5.6, 6.7, 7.5], "log10_prefactor": 11.8}, {"step": "IrF6* + Si* → IrF5* + SiF*", "note": "Its top isn't a converged saddle, but is held where a learned potential's was. In DFT further bonds parted beyond its top.", "rev-vdW-DF2": [-2.47, 0.33, 9.2, 9.8, 10.2], "r²SCAN+rVV10": [-2.68, 0.45, 7.9, 8.7, 9.3], "optB88-vdW": [-2.41, 0.33, 9.2, 9.8, 10.2], "RPBE": [-2.14, 0.33, 9.1, 9.7, 10.2], "log10_prefactor": 12.7}, {"step": "IrF6* → IrF6(g)", "rev-vdW-DF2": [4.36, 4.36, -29.9, -22.0, -16.4], "r²SCAN+rVV10": [4.87, 4.87, -35.3, -26.4, -20.2], "optB88-vdW": [4.59, 4.59, -32.4, -24.0, -18.2], "RPBE": [3.42, 3.42, -19.9, -13.7, -9.4], "log10_prefactor": 16.4}], "SiCl4*": [{"step": "SiCl4* → SiCl4(g)", "rev-vdW-DF2": [0.44, 0.44, 11.6, 12.3, 12.7], "r²SCAN+rVV10": [10.7, 11.5, 12.0], "optB88-vdW": [0.55, 0.55, 10.5, 11.3, 11.8], "RPBE": [-0.28, 0.0, 13.0, 13.1, 13.1], "log10_prefactor": 16.1}, {"step": "SiCl4* → SiCl3* + Cl*", "rev-vdW-DF2": [-1.71, 0.79, 4.2, 5.7, 6.7], "r²SCAN+rVV10": [-1.91, 0.81, 3.9, 5.4, 6.5], "optB88-vdW": [-1.57, 0.88, 3.2, 4.8, 6.0], "RPBE": [-1.31, 1.1, 0.8, 2.9, 4.3], "bonds_at_the_saddle": "Si–Cl 2.16 Å", "log10_prefactor": 12.6}], "H2*": [{"step": "H2* → H2(g)", "rev-vdW-DF2": [0.06, 0.06, 11.8, 11.7, 11.6], "r²SCAN+rVV10": [0.07, 0.07, 11.6, 11.6, 11.5], "optB88-vdW": [0.07, 0.07, 11.7, 11.6, 11.6], "RPBE": [-0.02, 0.0, 12.6, 12.4, 12.2], "log10_prefactor": 12.2}, {"step": "H2* → 2 H*", "values": "as above"}, {"step": "H2* + F* → HF* + H*", "rev-vdW-DF2": [1.0, 1.42, -5.0, -2.5, -0.8], "r²SCAN+rVV10": [0.97, 1.44, -5.2, -2.6, -0.9], "optB88-vdW": [1.13, 1.52, -6.1, -3.4, -1.5], "RPBE": [1.04, 1.54, -6.3, -3.6, -1.7], "bonds_at_the_saddle": "H–H 1.10 Å, H–F 1.16 Å", "log10_prefactor": 10.0}]}, "the_precursor_alone": {"about": "One dose and purge of the precursor on the clean face at 400 °C, in rev-vdW-DF2's simulation.", "gases_given_off_less_taken_up_per_nm2": {"SiF4(g)": 7.5, "IrF6(g)": -7.5, "IrF4(g)": 0.46, "IrF5(g)": 0.03}, "left_on_each_nm2": {"F*": 13}, "doubt": "For its gases to leave at 400 °C, the model's crowding has to weaken their binding: IrF4's by at least 2.0 eV. On a real face they may stay, or react in another way.", "one_of_its_routes": "IrF6(g) → Ir(s) + 6 F*", "steps": [{"step": "IrF6(g) → IrF6*", "values": "as above"}, {"step": "IrF6* → IrF5* + F*", "values": "as above"}, {"step": "IrF5* → IrF4* + F*", "values": "as above"}, {"step": "IrF4* → IrF3* + F*", "values": "as above"}, {"step": "IrF3* → IrF2* + F*", "values": "as above"}, {"step": "IrF2* → IrF* + F*", "values": "as above"}, {"step": "IrF* → Ir* + F*", "values": "as above"}, {"step": "Ir* → Ir(s)", "values": "as above"}]}, "by_thermodynamics": {"about": "Each reactant's most favourable overall reaction by itself or with the film, whatever its rate, among the calculated solids and this network's gases, by rev-vdW-DF2's free energy at 300 °C.", "IrF6": {"reaction": "11/4 IrSi(s) + IrF6(g) → 5/4 Ir3Si(s) + 3/2 SiF4(g)", "electronic energy, and free energy at 200, 300 and 400 °C with each gas at 1 bar, in eV": {"rev-vdW-DF2": [-11.57, -11.83, -11.89, -11.94], "r²SCAN+rVV10": [-11.94, -12.2, -12.26, -12.31], "optB88-vdW": [-11.6, -11.85, -11.91, -11.96], "RPBE": [-11.08, -11.34, -11.39, -11.45]}, "agreement": "The functionals agree on the sign at 300 °C, where they differ by up to 0.87 eV, or 7% of its mean size."}, "SiCl4": "none", "H2": "none"}, "decomposition_in_the_gas": {"method": "Single points in Gaussian bases in our DFT code, on PBE0-D3(BJ) structures, for the single steps that a search with the learned potential OrbMol-v2 found likeliest. Saddles have transition-state theory's rates, and bonds that break without one a ceiling, from rejoining at every collision. The rates are for 10 Pa of the vapour in 100 Pa of N2, and are forward ones alone, so less is lost where the products rejoin. Surfaces, chains and routes of several steps aren't counted, and can be far faster. Against 5 measured rates of silanes' and aluminium alkyls' eliminations at high pressure, the rates were off by a mean factor of 18.1 in ωB97M-V, 19.8 in PBE0-D3(BJ) and 86.0 in r²SCAN-D4. As free-energy barriers, in ωB97M-V, 8 differences between them of over 0.2 eV (0.68 on average) were 29% off, and 100% had the right sign. So ωB97M-V missed our pass mark (tenfold, with differences under 50% off and 85% right in sign). No transition metal's rate was checked, nor the slowing at low pressure. These rates aren't in the simulation.", "IrF6": {"fastest_at_400_°C": "IrF6 → IrF5 + F", "log10 of a ceiling on the calculated channels' forward rate per second at 200, 300 and 400 °C": {"ωB97M-V": [-12.5, -7.4, -4.0], "PBE0-D3(BJ)": [-14.9, -9.2, -5.4], "r²SCAN-D4": [-21.1, -14.2, -9.4], "ωB97M(2)": [-13.8, -8.3, -4.7], "CCSD(T)": [-13.4, -8.0, -4.5]}}, "SiCl4": {"fastest_at_400_°C": "SiCl4 → SiCl3 + Cl", "log10 of a ceiling on the calculated channels' forward rate per second at 200, 300 and 400 °C": {"ωB97M-V": [-33.7, -25.2, -19.3], "PBE0-D3(BJ)": [-31.8, -23.6, -18.0], "r²SCAN-D4": [-31.6, -23.5, -17.9], "ωB97M(2)": [-33.3, -24.9, -19.1], "CCSD(T)": [-32.7, -24.4, -18.6]}}, "H2": {"fastest_at_400_°C": "H2 → 2 H", "log10 of a ceiling on the calculated channels' forward rate per second at 200, 300 and 400 °C": {"ωB97M-V": [-39.8, -31.6, -25.8], "PBE0-D3(BJ)": [-38.0, -30.1, -24.5], "r²SCAN-D4": [-39.4, -31.3, -25.6], "ωB97M(2)": [-39.8, -31.6, -25.8], "CCSD(T)": [-40.2, -31.9, -26.1]}}}}, "simulated_growth": {"about": "Simulated every 25 °C. Growth is the metal's atoms a nm² in the last cycle, and counts from 0.15. It's unlimited, as in chemical vapour deposition, if it's over 30 or if a dose of the precursor by itself still deposits over a quarter as much after 200 to 1,900 s of it, on the shared steps, which lack any traps or routes that this cycle's add. That deposit may then still be changing, by tenfold or more. What one reactant deposits otherwise is named at about that share, and etching is a net loss of the metal. Such rates assume an endless supply of gas. Self-limited growth needn't be saturated, since the cycle may clear the residues that stop a reactant by itself. A window is where growth is self-limited, the metal's share of the deposit is within 9 at.% of the film's, the precursor doesn't go on depositing with its residues, and no foreign solid is named. One is named only if it's favoured at the end of every dose (in unlimited growth, of the precursor's), among the elements and the incomplete set of compounds, nearly all binary, that were calculated. The face also has to hold over one atom a nm² of each of its foreign elements, even if only in whole ligands, so a solid may be favoured within a window too. Of several, the one that gains most for each of its atoms is named, though another may be more stable. All four functionals put every checked deposition from a halide, a carbonyl or RuO4 too far uphill, by about half of its enthalpy's mean size, so a lack of growth, or etching, may be false even where they agree.", "doubt": "Near or below the simulated amounts of F*, DFT's layers rebuild the face or react, so their saturation is unsure, and a real face may go on reacting.", "rev-vdW-DF2": {"outcomes": {"50 to 150 °C": "no growth of IrSi", "175 to 650 °C": "self-limited growth, off the film's composition"}, "°C": [100, 150, 200, 250, 300, 350, 400], "Ir in a cycle": [0, 0.025, 1.0, 1.3, 1.3, 1.3, 1.4], "Si in a cycle": [0, 0, 0, 0, 0, 0, 0], "Ir from the precursor alone": [0, 0, 0, 0, 0, 0, 0], "at_150_°C_where_the_cycles_give_no_growth": {"left_on_each_nm2": {"F*": 12, "H*": 9.6, "Cl*": 3.0}, "most_limiting_step": "IrF2* + H* → IrF* + HF*, in the dose and purge of IrF6. Its barrier on the bare face is 0.10 eV. Made ten times faster both ways, it raises the growth a few cycles later from 0.025 to 1.3, the most of 8 tried that pile up no residue. Over the last 20 of 200 more cycles the mean growth is 1.3 with that haste, and 0.025 without."}}, "r²SCAN+rVV10": {"outcomes": {"50 to 200 °C": "no growth of IrSi", "225 to 650 °C": "self-limited growth, off the film's composition"}, "°C": [100, 150, 200, 250, 300, 350, 400], "Ir in a cycle": [0, 0, 0, 0.65, 1.3, 1.3, 1.3], "Si in a cycle": [0, 0, 0, 0, 0, 0, 0], "Ir from the precursor alone": [0, 0, 0, 0, 0, 0, 0], "where_the_film_loses_almost_only_Si,_which_can't_last": "50 to 75 °C", "at_200_°C_where_the_cycles_give_no_growth": {"left_on_each_nm2": {"F*": 12, "H*": 10, "Cl*": 3.7}, "most_limiting_step": "F* + H* → HF*, in the dose and purge of IrF6. Its barrier on the bare face is 2.06 eV. Made ten times faster both ways, it raises the growth a few cycles later from 0.0027 to 0.35, the most of 21 tried that pile up no residue. Over the last 20 of 200 more cycles the mean growth is 0.35 with that haste, and 0.0027 without."}}, "optB88-vdW": {"outcomes": {"50 to 200 °C": "no growth of IrSi", "225 to 650 °C": "self-limited growth, off the film's composition"}, "°C": [100, 150, 200, 250, 300, 350, 400], "Ir in a cycle": [0, 0, 0.066, 0.77, 1.2, 1.3, 1.3], "Si in a cycle": [0, 0, 0, 0, 0, 0, 0], "Ir from the precursor alone": [0, 0, 0, 0, 0, 0, 0], "at_200_°C_where_the_cycles_give_no_growth": {"left_on_each_nm2": {"F*": 12, "Cl*": 4.2, "H*": 0.72}, "most_limiting_step": "F* + H* → HF*, in the dose and purge of IrF6. Its barrier on the bare face is 1.86 eV. Made ten times faster both ways, it raises the growth a few cycles later from 0.066 to 0.64, the most of 16 tried that pile up no residue. Over the last 20 of 200 more cycles the mean growth is 0.64 with that haste, and 0.066 without."}}, "RPBE": {"outcomes": {"50 to 150 °C": "no growth of IrSi", "175 to 650 °C": "self-limited growth, off the film's composition"}, "°C": [100, 150, 200, 250, 300, 350, 400], "Ir in a cycle": [0, 0.11, 1.1, 1.3, 1.3, 1.2, 1.2], "Si in a cycle": [0, 0, 0, 0, 0, 0, 0], "Ir from the precursor alone": [0, 0, 0, 0, 0, 0, 0], "at_150_°C_where_the_cycles_give_no_growth": {"left_on_each_nm2": {"F*": 12, "H*": 0.68}, "most_limiting_step": "H2* → 2 H*, in the dose and purge of H2. Its barrier on the bare face is 0.53 eV. Made ten times faster both ways, it raises the growth a few cycles later from 0.11 to 0.65, the most of 8 tried that pile up no residue. Over the last 20 of 200 more cycles the mean growth is 0.65 with that haste, and 0.11 without."}}, "rev-vdW-DF2, if every adsorbate crowds every other": {"50 to 500 °C": "no growth of IrSi", "525 to 650 °C": "self-limited growth, off the film's composition"}, "rev-vdW-DF2, if a metal atom can join or leave the film with one halogen, as at a kink": {"50 to 150 °C": "no growth of IrSi", "175 to 650 °C": "self-limited growth, off the film's composition"}}, "one_simulated_cycle": {"about": "Cycle 9 of rev-vdW-DF2's simulation at 300 °C, on each nm². Only the largest amounts are given.", "doses": [{"dose": "IrF6", "gases_given_off_less_taken_up": {"IrF6(g)": -1.4, "IrF4(g)": 0.087, "HF(g)": 0.017, "IrF5(g)": 0.0053}, "left_after_its_purge": {"F*": 13, "Cl*": 1.5}, "change_in_solids": {"Ir(s)": 1.3}}, {"dose": "SiCl4", "gases_given_off_less_taken_up": {"SiCl4(g)": -0.31, "SiF4(g)": 0.31}, "left_after_its_purge": {"F*": 12, "Cl*": 2.8}, "change_in_solids": {}}, {"dose": "H2", "gases_given_off_less_taken_up": {"HF(g)": 6.6, "H2(g)": -3.9, "HCl(g)": 1.2}, "left_after_its_purge": {"F*": 5.1, "Cl*": 1.5}, "change_in_solids": {}}]}, "simulated_window_up_to_400_°C": {"rev-vdW-DF2": "none", "r²SCAN+rVV10": "none", "optB88-vdW": "none", "RPBE": "none", "agreement": "No functional has one.", "rev-vdW-DF2, if every adsorbate crowds every other": "none", "rev-vdW-DF2, if the steps whose tops weren't found have no barrier": "none", "rev-vdW-DF2, if a metal atom can join or leave the film with one halogen, as at a kink": "none", "self-limited growth, without the window's other conditions": {"rev-vdW-DF2": "175 to 400 °C", "r²SCAN+rVV10": "225 to 400 °C", "optB88-vdW": "225 to 400 °C", "RPBE": "175 to 400 °C"}}}